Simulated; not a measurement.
{"reaction": "[Ge(C₂H₃O₂)(OH)₃(H₂O)] + C₂H₄O₂ ⇌ [Ge(C₂H₃O₂)(C₂H₄O₂)(OH)₃] + H₂O", "what": "Exchange of hydroxide, oxide or water for C₂H₄O₂, to give Ge(IV) with 2 × acetate, at a net charge of 0", "ligand": {"name": "acetate", "as_a_neutral_molecule": "C₂H₄O₂", "SMILES_without_its_movable_protons,_and_with_its_donors_numbered": "[O-:1]C(C)=[O:2]"}, "about": "An equilibrium in water at 25 °C and infinite dilution, of the sort that decides what wet etches, cleans and polishes dissolve and keep in solution. A complex here has one central atom, and is given in its lowest form found, with whatever number of bound waters that has. Ions and ligands are crossed to fill series, so many of these species would really precipitate, polymerise or react further, or form too slowly to be seen, and none of that is considered.", "series": ["Exchange of hydroxide, oxide or water for C₂H₄O₂, to give M(IV) with 2 × acetate, at a net charge of 0", "Exchange of hydroxide, oxide or water for L, with a charge of 0, to give Ge(IV) with 2 × L, at a net charge of 0", "Exchange of hydroxide, oxide or water for C₂H₄O₂, to give Ge(IV) with n × acetate, at a net charge of 0", "Exchange of hydroxide, oxide or water for C₂H₄O₂, to give Ge(IV) with 2 × acetate, at a net charge of q"], "method": {"solvent": "There are two models of the water, both inside a continuum. The fuller one gives each solute 12 explicit outer waters, beyond any that are bound to its centre. The other has no outer waters. The continuum has no hydrogen bonds, and hydrates small or highly charged ions too weakly, so without outer waters a reaction that neutralises charge is often too favourable by many powers of ten.", "structures": "The learned potential OrbMol-v2, with a cheap continuum and corrections from DFT, searched the number of bound waters, the donors, the protons' places, the shape and the conformation. The lowest forms were then relaxed in B3LYP-D4 by PySCF, in C-PCM water with SMD's radii, with def2-SVP on H to F, def2-TZVP on heavier atoms (less the main groups' f functions), and diffuse functions on N, chalcogens and halogens. They were ranked by their free energy in ωB97M-V, the main method, less 8 kJ/mol for each bound water, which is our estimate of its gain from outer waters. The lowest was given outer waters, as were any close second and any likely form with one or two more bound waters, which may last only among outer ones. The lowest of those was then taken, by that method and the potential's vibrations, or by DFT's own where those were in doubt. It's used in every method. The model with no outer waters uses the form from which that cluster was begun, which needn't be its own lowest. Except under its clusters, a species is described below as it is with no outer waters.", "outer_waters": "The learned potential searched about 250 arrangements of the outer waters on that form, and B3LYP-D4 relaxed the whole of the likeliest cluster in which the solute keeps its protons and ligands. Its vibrations are from one-sided differences of DFT's forces, less the potential's estimate of their anharmonic error. A solute X has the chemical potential of X(H₂O)₁₂, less that of (H₂O)₁₂ at a twelfth of the liquid's concentration. One minimum so stands for the liquid's many arrangements. Bound waters may come off as it relaxes, which leaves more than 12 outer ones, and those further ones are subtracted at water's own chemical potential. The solute's conformation isn't searched again among the waters, so it may keep an inner hydrogen bond that they would really open. A free ligand, or an ion with only water's ligands, usually has the mean of two or three independent searches. Any CCSD(T) value with outer waters is ωB97M-V's, plus what CCSD(T) changes in the reaction without them, in which each proton is for this counted as H₃O⁺ less H₂O. There is none if a species has another form among the waters.", "free_energies": "All methods share the terms for nuclear motion: a rigid rotor with B3LYP-D4's unscaled harmonic vibrations, from differences of its forces, with Grimme's free-rotor entropy for modes under about 100 cm⁻¹. Small imaginary wavenumbers, which waters' nearly free turns often give, count as real. The terms include the spin's multiplicity and the symmetry number, which for a complex and its clusters is that of its donors on the nearest ideal polyhedron, halved if it's chiral and its ligand isn't. A linear complex has the whole molecule's, if that is larger. Other forms, conformers and orbital degeneracy aren't counted. Solutes are at 1 mol/L, and water is the pure liquid.", "energies": "Final energies are single points by PySCF, in the def2-TZVPD basis with density fitting, in SMD's continuum of water at 25 °C, with SMD18's radii for Br and I and at least 2 Å for each metal. Elements past Kr have def2's scalar-relativistic core potentials, and there is no other relativity, no spin–orbit coupling and no counterpoise correction. The second continuum is C-PCM, with 1.2 times the van der Waals radii (1.32 Å for H, and at least 2.4 Å for metals) and no surface tensions. The values in a vacuum are on the same structures. There most ions with two or more negative charges don't bind their last electrons, which only the basis holds in. CCSD(T) is a composite estimate of its basis limit in a vacuum, with ωB97M-V's solvation energy added: Hartree–Fock in quadruple zeta, MP2's correlation extrapolated from triple and quadruple zeta (both by PySCF), and Psi4's DLPNO-CCSD(T) less its local MP2 in triple zeta, with its normal cut-offs, but for a tight one on pairs and looser ones on triples. The bases are jun-cc-pV(n+d)Z for H, B to F and Al to Cl, cc-pwCVnZ for the d block, and aug-cc-pwCVnZ less its highest diffuse shell for the heavier p block, with core potentials from Cu on. The d block's outer cores and the heavier p block's d shells are correlated, and other cores are frozen. On 14 small reactions of ours, the local approximation was 0.014 eV (0.6% of their mean size) from canonical CCSD(T) on average, and at most 0.04 eV (3%), and bound every complex a little too weakly.", "water": "With outer waters, a water molecule's chemical potential is the step from (H₂O)₁₂ to (H₂O)₁₃, by the means of about 16 searches of each. Without them, it's that of one molecule in the continuum, at 55.34 mol/L.", "properties": "Charges, spins and Wiberg's bond orders are of ωB97M-V's orbitals in SMD, in intrinsic atomic orbitals that are built on the free atoms' Hartree–Fock orbitals. The frontier levels are that calculation's too, where the lowest empty one is often a diffuse state, and the dipole is about the centre of mass.", "tests": "Of 464 species that were searched again with twice the starts, 13 came out over 14 kJ/mol lower with outer waters, which is 2.5 powers of ten in a constant, and 13 as much higher. The largest fall was 25 kJ/mol. Of 925 searches of outer waters on ions that had several, 1 ended over 25 kJ/mol above their middle one, or the lower of two. Such a stray is left out, but wouldn't be noticed in a complex with a ligand, which nearly always has only one. In 189 reactions with no outer waters, ωB97M-V/def2-QZVPPD was 2.9 kJ/mol from the main method on average (4.2% of their free energies' mean size). In 189 reactions with no outer waters, ωB97M-V by Psi4 was 0.9 kJ/mol from the main method on average (1.3% of their free energies' mean size).", "runs": "The runs below include those on rival forms, whose warnings needn't apply to the forms that are used."}, "results": [{"model": "with 12 outer waters", "equation": "[Ge(C₂H₃O₂)(OH)₃(H₂O)] + C₂H₄O₂ ⇌ [Ge(C₂H₃O₂)(C₂H₄O₂)(OH)₃] + H₂O", "known_error": "We found too few measured constants of this sort to check it. As a rough guide, this is the check of our binding constants. Against 553 binding constants that were measured, or follow from measured constants, ωB97M-V's values with 12 outer waters were 2.5 powers of ten off on average (50% of their mean size), with a mean error of +1.8.", "scatter": "Independent searches of one solute's outer waters scatter by about 6 kJ/mol, which here is a standard deviation of about 1.5 in the value.", "log₁₀ K of exchange": {"ωB97M-V": -1.3, "PBE0-D3(BJ)": -2.8, "r²SCAN-D4": -3.0, "CCSD(T)": -1.8}, "agreement": "The 4 methods agree in sign, and span 1.7, or 131% of ωB97M-V's value. They share the structures and the model of the water, whose errors aren't in that spread."}, {"model": "with no outer waters", "equation": "[Ge(C₂H₃O₂)(OH)₃(H₂O)] + C₂H₄O₂ ⇌ [Ge(C₂H₃O₂)(C₂H₄O₂)(OH)₃] + H₂O", "known_error": "We found too few measured constants of this sort to check it. As a rough guide, this is the check of our binding constants. Against 553 binding constants that were measured, or follow from measured constants, ωB97M-V's values with no outer waters were 9.3 powers of ten off on average (185% of their mean size), with a mean error of +9.3.", "log₁₀ K of exchange": {"ωB97M-V": -0.1, "PBE0-D3(BJ)": 0.5, "r²SCAN-D4": 0.4, "LC-ωPBE-D3(BJ)": 0.1, "CCSD(T)": -0.6}, "agreement": "The 5 methods differ in sign, and span 1.1. They share the structures and the model of the water, whose errors aren't in that spread.", "in_another_continuum": {"ωB97M-V in C-PCM": 1.0}}], "free_energy's_parts_kJ_per_mol": {"ωB97M-V energy in a vacuum": -39.9, "ωB97M-V SMD solvation": 26.1, "B3LYP-D4 nuclear motion, with spin and symmetry": 14.4, "total with no outer waters": 0.6, "ωB97M-V change to the model with outer waters": 6.8, "total with 12 outer waters": 7.4}, "species": [{"species": "[Ge(C₂H₃O₂)(OH)₃(H₂O)]", "spin": "singlet", "coordination_number": 5, "shape": "trigonal bipyramidal", "opposite_each_other": ["H₂O and carboxyl O of C₂H₃O₂"], "bonds_to_the_centre": [{"donor": "carboxyl O of C₂H₃O₂", "B3LYP-D4_lengths_Å": [1.924], "ωB97M-V_bond_orders": [0.51]}, {"donor": "OH", "B3LYP-D4_lengths_Å": [1.776, 1.783, 1.786], "ωB97M-V_bond_orders": [0.78, 0.76, 0.75]}, {"donor": "H₂O", "B3LYP-D4_lengths_Å": [2.101], "ωB97M-V_bond_orders": [0.32]}], "ωB97M-V_charges_e": {"Ge": 1.74, "C₂H₃O₂": -0.54, "OH, on average": -0.47, "H₂O": 0.22}, "most_positive_proton": {"on": "O", "ωB97M-V_charge_e": 0.447, "B3LYP-D4_bond_length_Å": 0.973}, "ωB97M-V_levels_eV": {"highest filled": -10.573, "lowest empty": 0.555}, "ωB97M-V_dipole_D": 4.89, "ωB97M-V_SMD_solvation_energy_kJ_per_mol": -95.8, "CCSD_T1_diagnostic": 0.0137, "B3LYP-D4_zero_point_energy_kJ_per_mol": 310.0, "symmetry_number": 3, "searched": {"relaxations by the learned potential": 528, "constitutions ranked by DFT": 24, "forms that DFT began to relax": 16}, "other_forms": [{"form": "[Ge(C₂H₃O₂)(OH)₃]", "spin": "singlet", "shape": "tetrahedral", "donors": {"carboxyl O of C₂H₃O₂": 1, "OH": 3}, "free_energy_above_it_with_no_outer_waters_kJ_per_mol": {"ωB97M-V": -17.0, "PBE0-D3(BJ)": -17.8, "r²SCAN-D4": -11.4, "LC-ωPBE-D3(BJ)": -21.3}}, {"form": "[Ge(C₂H₄O₂)(OH)₄]", "spin": "singlet", "shape": "trigonal bipyramidal", "donors": {"carboxyl O of C₂H₄O₂": 1, "OH": 4}, "the_ligands'_movable_protons_are_on": {"carboxyl O": 1}, "free_energy_above_it_with_no_outer_waters_kJ_per_mol": {"ωB97M-V": 0.5, "PBE0-D3(BJ)": 0.5, "r²SCAN-D4": 0.8, "LC-ωPBE-D3(BJ)": 0.6}}], "forms_compared_with_outer_waters": {"about": "Each is from its own search, and as DFT left it. Their free energies are by ωB97M-V and the learned potential's vibrations, and are unsure by about 10 kJ/mol. ", "forms": [{"form": "[Ge(C₂H₃O₂)(OH)₃(H₂O)]", "spin": "singlet", "shape": "trigonal bipyramidal", "donors": {"carboxyl O of C₂H₃O₂": 1, "OH": 3, "H₂O": 1}, "free_energy_kJ_per_mol": 0}, {"form": "[Ge(C₂H₃O₂)(OH)₃]", "spin": "singlet", "shape": "tetrahedral", "donors": {"carboxyl O of C₂H₃O₂": 1, "OH": 3}, "free_energy_kJ_per_mol": 4}]}, "its_clusters_with_outer_waters": [{"hydrogen_bonds_given_to_the_outer_waters": 4, "hydrogen_bonds_taken_from_them": 5, "ωB97M-V_charge_on_them_e": 0.08, "B3LYP-D4_bonds_to_the_centre_Å": {"carboxyl O of C₂H₃O₂": [1.993], "OH": [1.784, 1.787, 1.788], "H₂O": [1.973]}, "ωB97M-V_chemical_potential_less_that_with_no_outer_waters_kJ_per_mol": -5.8}]}, {"species": "C₂H₄O₂", "spin": "singlet", "the_ligands'_movable_protons_are_on": {"carboxyl O": 1}, "most_positive_proton": {"on": "O", "ωB97M-V_charge_e": 0.427, "B3LYP-D4_bond_length_Å": 0.976}, "ωB97M-V_most_negative_donor's_charge_e": -0.61, "ωB97M-V_levels_eV": {"highest filled": -10.77, "lowest empty": 0.988}, "ωB97M-V_dipole_D": 2.73, "ωB97M-V_SMD_solvation_energy_kJ_per_mol": -27.4, "CCSD_T1_diagnostic": 0.0145, "B3LYP-D4_zero_point_energy_kJ_per_mol": 159.4, "symmetry_number": 1, "searched": {"relaxations by the learned potential": 132, "constitutions ranked by DFT": 1, "forms that DFT began to relax": 3}, "its_clusters_with_outer_waters": [{"hydrogen_bonds_given_to_the_outer_waters": 1, "hydrogen_bonds_taken_from_them": 2, "ωB97M-V_charge_on_them_e": 0.03, "ωB97M-V_chemical_potential_less_that_with_no_outer_waters_kJ_per_mol": 9.3}, {"hydrogen_bonds_given_to_the_outer_waters": 1, "hydrogen_bonds_taken_from_them": 3, "ωB97M-V_charge_on_them_e": -0.03, "ωB97M-V_chemical_potential_less_that_with_no_outer_waters_kJ_per_mol": 13.1}, {"hydrogen_bonds_given_to_the_outer_waters": 1, "hydrogen_bonds_taken_from_them": 2, "ωB97M-V_charge_on_them_e": 0.03, "ωB97M-V_chemical_potential_less_that_with_no_outer_waters_kJ_per_mol": 9.5}]}, {"species": "[Ge(C₂H₃O₂)(C₂H₄O₂)(OH)₃]", "spin": "singlet", "coordination_number": 5, "shape": "trigonal bipyramidal", "opposite_each_other": ["carboxyl O of C₂H₃O₂ and carboxyl O of C₂H₄O₂"], "bonds_to_the_centre": [{"donor": "carboxyl O of C₂H₃O₂", "B3LYP-D4_lengths_Å": [1.89], "ωB97M-V_bond_orders": [0.54]}, {"donor": "carboxyl O of C₂H₄O₂", "B3LYP-D4_lengths_Å": [2.146], "ωB97M-V_bond_orders": [0.31]}, {"donor": "OH", "B3LYP-D4_lengths_Å": [1.776, 1.779, 1.792], "ωB97M-V_bond_orders": [0.77, 0.77, 0.72]}], "ωB97M-V_charges_e": {"Ge": 1.74, "C₂H₃O₂": -0.52, "C₂H₄O₂": 0.12, "OH, on average": -0.45}, "the_ligands'_movable_protons_are_on": {"carboxyl O": 1}, "most_positive_proton": {"on": "O", "ωB97M-V_charge_e": 0.415, "B3LYP-D4_bond_length_Å": 0.971}, "ωB97M-V_levels_eV": {"highest filled": -10.673, "lowest empty": 0.649}, "ωB97M-V_dipole_D": 7.13, "ωB97M-V_SMD_solvation_energy_kJ_per_mol": -66.3, "CCSD_T1_diagnostic": 0.0146, "B3LYP-D4_zero_point_energy_kJ_per_mol": 407.2, "symmetry_number": 3, "searched": {"relaxations by the learned potential": 220, "constitutions ranked by DFT": 18, "forms that DFT began to relax": 9}, "other_forms": [{"form": "[Ge(C₂H₃O₂)₂(OH)₂]", "spin": "singlet", "shape": "octahedral", "donors": {"carboxyl O of C₂H₃O₂": 4, "OH": 2}, "free_energy_above_it_with_no_outer_waters_kJ_per_mol": {"ωB97M-V": 4.8, "PBE0-D3(BJ)": 12.9, "r²SCAN-D4": 8.7, "LC-ωPBE-D3(BJ)": 7.5}}, {"form": "[Ge(C₂H₃O₂)₂(OH)₂(H₂O)₂]", "spin": "singlet", "shape": "octahedral", "donors": {"carboxyl O of C₂H₃O₂": 2, "OH": 2, "H₂O": 2}, "free_energy_above_it_with_no_outer_waters_kJ_per_mol": {"ωB97M-V": 28.8, "PBE0-D3(BJ)": 30.9, "r²SCAN-D4": 21.3, "LC-ωPBE-D3(BJ)": 33.1}}], "B3LYP-D4_harmonic_wavenumbers_cm⁻¹": "8i 24 41 56 77 89 92 129 153 182 216 241 252 265 275 293 304 315 385 491 557 600 604 640 652 681 688 697 708 938 941 944 950 966 1027 1029 1046 1047 1177 1320 1343 1376 1387 1395 1411 1422 1430 1488 1645 1649 2836 3049 3050 3132 3139 3174 3186 3300 3782 3784", "B3LYP-D4_atoms_Å": "Ge 0.000 0.000 0.000; O -0.031 -1.702 0.821; C -0.153 -1.998 2.094; C -0.064 -3.468 2.390; O -0.329 -1.150 2.976; H -0.191 -3.658 3.462; H -0.836 -4.002 1.816; H 0.914 -3.845 2.053; O 0.058 1.877 -1.039; C -0.104 3.055 -0.650; C 0.010 4.199 -1.598; O -0.407 3.347 0.581; H -0.989 4.369 -2.034; H 0.316 5.112 -1.071; H 0.705 3.954 -2.410; O -0.572 0.959 1.402; O 1.743 -0.116 -0.335; O -1.166 -0.516 -1.236; H -0.544 0.380 2.209; H -0.505 2.484 1.114; H 2.059 0.656 -0.832; H -1.319 0.187 -1.888", "forms_compared_with_outer_waters": {"about": "Each is from its own search, and as DFT left it. Their free energies are by ωB97M-V and the learned potential's vibrations, and are unsure by about 10 kJ/mol. ", "forms": [{"form": "[Ge(C₂H₃O₂)(C₂H₄O₂)(OH)₃]", "spin": "singlet", "shape": "trigonal bipyramidal", "donors": {"carboxyl O of C₂H₃O₂": 1, "carboxyl O of C₂H₄O₂": 1, "OH": 3}, "the_ligands'_movable_protons_are_on": {"carboxyl O": 1}, "free_energy_kJ_per_mol": 0}, {"form": "[Ge(C₂H₃O₂)(C₂H₄O₂)(OH)₃(H₂O)]", "spin": "singlet", "shape": "octahedral", "donors": {"carboxyl O of C₂H₃O₂": 1, "carboxyl O of C₂H₄O₂": 1, "OH": 3, "H₂O": 1}, "the_ligands'_movable_protons_are_on": {"carboxyl O": 1}, "free_energy_kJ_per_mol": 12}]}, "its_clusters_with_outer_waters": [{"hydrogen_bonds_given_to_the_outer_waters": 2, "hydrogen_bonds_taken_from_them": 4, "ωB97M-V_charge_on_them_e": -0.03, "B3LYP-D4_bonds_to_the_centre_Å": {"carboxyl O of C₂H₃O₂": [1.906], "carboxyl O of C₂H₄O₂": [2.084], "OH": [1.77, 1.779, 1.803]}, "ωB97M-V_chemical_potential_less_that_with_no_outer_waters_kJ_per_mol": 2.6}], "the_first_cluster's_B3LYP-D4_atoms_Å": "Ge 0.000 0.000 0.000; O 0.017 -1.454 1.233; C -0.628 -1.568 2.365; C -0.239 -2.773 3.175; O -1.484 -0.758 2.748; H -0.862 -2.860 4.073; H -0.335 -3.678 2.556; H 0.821 -2.683 3.460; O 0.003 1.538 -1.407; C -0.608 2.625 -1.475; C -0.225 3.647 -2.488; O -1.572 2.936 -0.659; H -1.070 4.304 -2.724; H 0.584 4.255 -2.048; H 0.166 3.156 -3.387; O -1.577 0.685 0.544; O 1.510 0.658 0.648; O 0.042 -1.147 -1.360; H -1.774 0.310 1.446; H -1.727 2.162 -0.023; H 2.013 1.232 -0.003; H 0.016 -0.728 -2.266; O -3.186 -3.453 1.006; H -2.819 -3.187 0.132; H -2.446 -3.881 1.462; O -2.414 1.194 -3.595; H -2.850 0.738 -2.829; H -3.041 1.116 -4.330; O 3.041 2.024 -1.058; H 3.881 1.527 -0.945; H 2.726 1.741 -1.950; O 4.036 -1.123 -2.990; H 4.481 -1.682 -3.645; H 3.462 -1.729 -2.445; O 2.482 -2.556 -1.310; H 2.873 -2.184 -0.482; H 1.597 -2.133 -1.359; O -3.484 -0.086 -1.439; H -2.932 0.241 -0.699; H -3.188 -1.017 -1.542; O 5.183 0.215 -0.888; H 4.948 -0.279 -1.711; H 6.140 0.360 -0.922; O 2.398 1.023 -3.563; H 1.495 0.652 -3.683; H 2.994 0.243 -3.482; O -2.275 -2.607 -1.469; H -1.380 -2.190 -1.450; H -2.265 -3.231 -2.210; O 3.559 -1.231 0.896; H 2.812 -0.591 0.931; H 4.247 -0.751 0.386; O -0.098 -0.148 -3.841; H -0.184 -0.830 -4.524; H -0.959 0.354 -3.838; O 2.956 3.146 -5.208; H 3.185 3.866 -4.603; H 2.773 2.375 -4.619"}], "run_times": ["a search by a learned potential (OrbMol-v2, with a cheap continuum), with single points by B3LYP-D4 in C-PCM water in PySCF, 3 runs (3 to 20 atoms): 18 to 137 s each on 8 vCPUs (AMD EPYC, Intel Xeon).", "relaxation of the likeliest forms by B3LYP-D4 in C-PCM water, in PySCF, 4 runs (17 to 25 atoms): 82 to 686 s each on 8 vCPUs (AMD EPYC, Intel Xeon).", "a search by a learned potential (OrbMol-v2, with a cheap continuum), with single points and forces by B3LYP-D4 in C-PCM water in PySCF, 2 runs (20 atoms): 285 to 376 s each on 8 vCPUs (AMD EPYC, Intel Xeon).", "relaxation of the likeliest forms by B3LYP-D4 in C-PCM water, in PySCF, 2 runs (3 to 8 atoms): 17 to 38 s each on 4 vCPUs (AMD EPYC).", "vibrations by B3LYP-D4 in C-PCM water, in PySCF, 2 runs (3 to 8 atoms): 5 to 56 s each on 4 vCPUs (AMD EPYC).", "def2-TZVPD single points in PySCF, in four functionals in SMD water, and in ωB97M-V also in C-PCM and a vacuum, 13 runs (3 to 22 atoms): 11 to 1,175 s each on 4 vCPUs (AMD EPYC, Intel Xeon).", "vibrations by B3LYP-D4 in C-PCM water, in PySCF, 6 runs (14 to 25 atoms): 198 to 746 s each on 16 vCPUs (AMD EPYC, Intel Xeon).", "a search for forms with more bound waters by a learned potential (OrbMol-v2, with a cheap continuum), with single points by B3LYP-D4 in C-PCM water in PySCF, 2 runs (20 to 25 atoms): 51 to 85 s each on 8 vCPUs (AMD EPYC, Intel Xeon).", "a search of outer waters by a learned potential (OrbMol-v2, with a cheap continuum), 7 runs (44 to 61 atoms): 493 to 1,657 s each on 32 vCPUs (AMD EPYC, Intel Xeon).", "relaxation with outer waters by B3LYP-D4 in C-PCM water, in PySCF, 6 runs (44 to 58 atoms): 288 to 1,317 s each on 16 vCPUs (AMD EPYC, Intel Xeon).", "def2-TZVPD single points in PySCF, in three functionals in SMD water, 2 runs (50 to 53 atoms): 937 to 1,264 s each on 16 vCPUs (AMD EPYC, Intel Xeon).", "vibrations with outer waters by B3LYP-D4 in C-PCM water, in PySCF, 8 runs (44 to 58 atoms): 1,165 to 2,568 s each on 32 vCPUs (AMD EPYC, Intel Xeon).", "def2-TZVPD single points in PySCF, in three functionals in SMD water, 3 runs (44 atoms): 1,020 to 1,484 s each on 8 vCPUs (AMD EPYC, Intel Xeon).", "a search by a learned potential (OrbMol-v2, with a cheap continuum), with single points and forces by B3LYP-D4 in C-PCM water in PySCF (25 atoms): 421 s on 16 vCPUs (AMD EPYC).", "def2-TZVPD single points in PySCF, in four functionals in SMD water, and in ωB97M-V also in C-PCM and a vacuum (25 atoms): 616 s on 8 vCPUs (Intel Xeon).", "def2-TZVPD single points in PySCF, in three functionals in SMD water, 2 runs (58 to 61 atoms): 1,174 to 1,909 s each on 32 vCPUs (AMD EPYC, Intel Xeon).", "relaxation with outer waters by B3LYP-D4 in C-PCM water, in PySCF (61 atoms): 910 s on 32 vCPUs (AMD EPYC)."]}